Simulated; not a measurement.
{"formula": "ScTi2Zn2", "space_group": "C2/m", "property": "plasma frequency and Fermi velocity", "method": {"name": "r²SCAN", "program": "The DFT code and BoltzTraP2 26.3.1", "known_error": "In our tests on 28 metals, its plasma frequencies missed the measured ones by 13% in the median and were mostly too high, most of all in the magnets Fe and FeSn, at 1.7 and 2.6 times the measured."}, "notes": ["BoltzTraP2 interpolated the bands from 481 irreducible k-points. The sums over the Fermi surface are at 300 K, without spin–orbit coupling. The plasma frequency is Drude's, unscreened. All electrons are taken to have one mean free path λ, which isn't calculated. Correlations that make electrons heavier are left out.", "These are the figures of the magnetic order that is given, and can change much with that order.", "The remaining notes are on the crystal's structure and ground state.", "A non-collinear magnetic order, of which none was calculated, may be lower.", "r²SCAN can give a metal moments that are too large, or that the real one lacks, and can choose the wrong order."], "caution": "The crystal's structure or ground state is in some doubt; see the notes after the results.", "structure": {"cell": {"a": 24.01, "b": 3.075, "c": 4.582, "beta": 91.42}, "sites": [["Sc", "4i", 0.1534, 0, 0.2374], ["Ti", "4i", 0.0416, 0, 0.7201], ["Ti", "4i", 0.2337, 0, 0.7478], ["Zn", "4i", 0.3662, 0, 0.2642], ["Zn", "4i", 0.4469, 0, 0.7791]], "relaxed_in": "r²SCAN", "starting_structure": "a calculated one from the Alexandria database"}, "values": {"plasma_frequency_eV": 2.13, "rms_fermi_velocity_1e5_m_per_s": 2.5, "resistivity_times_mean_free_path_1e-16_ohm_m2": 28.9, "lowest_plasma_frequency_eV": 1.37, "highest_plasma_frequency_eV": 2.9, "resistivity_times_mean_free_path_along_best_axis_1e-16_ohm_m2": 16.8, "resistivity_times_mean_free_path_along_worst_axis_1e-16_ohm_m2": 59.2}, "ground_state": {"method": "r²SCAN", "program": "dft", "energy_above_hull_meV_per_atom": 58, "magnetic_order": "antiferromagnetic"}, "notes_on_the_results": {"notes": ["The plasma frequency is 2.90 eV along b, 1.83 normal to the ab plane and 1.37 along a, with a root mean square of 2.13. On their own k-mesh, these sums have 0.47 states per eV and atom at the Fermi level.", "The resistivity times λ is 16.8 × 10⁻¹⁶ Ω m² along b, 36.5 along c and 59.2 along a, with a harmonic mean of 28.9.", "The remaining notes are on the crystal's structure and ground state.", "The crystal's relaxation began in space group Cmcm with 10 atoms in the primitive cell, and didn't keep that symmetry.", "Against the structure on which the magnetic orders were first compared, the lowest one's relaxation strains the crystal by up to 2.1% and shifts atoms by up to 0.17 Å."]}, "run_times": {"this_property": ["r²SCAN single point with band energies, 5 runs (20 atoms, 300 k-points, spin-polarised): from 54 s (bands at 80 k-points) to 2.6 min (bands at 481 k-points) on 16 vCPUs (AMD EPYC), summing to 9.9 min.", "BoltzTraP2, band interpolation and Boltzmann transport, 3 runs (20 atoms, 20 bands): from 4 s (80 irreducible k-points) to 5 s (481 irreducible k-points) on 4 vCPUs (AMD EPYC), summing to 13 s.", "Together these used 2.6 vCPU-hours."]}}